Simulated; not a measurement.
{"film": "amorphous InGaZnO₄ of low density (5.24 g/cm³)", "defect": "one added H", "method": "Plane-wave PAW DFT in VASP 6.6.1, with the potentials In_d, Ga_d_GW, Zn, O and H, at 450 eV, in a periodic amorphous cell of about 72 metal atoms, made self-consistent at the one k-point (¼, ¼, ¼). Each run begins with a rough one in PBEsol, which in a charged cell gives a BRMIX warning, as it starts from neutral atoms. Every run is a single point at a structure that r²SCAN relaxed in our DFT code, in a cell that a learned potential had quenched. A defect's structure is a minimum from a search about one site. It needn't be the lowest there, nor its charge the stable one. The cell has one defect for about 100 O, and a uniform background cancels any charge. Its O are matched to the perfect film's by the least movement, which also names any vacant site, and a distance from the defect is from the nearest of that site and its H. The O K edge is the absorption of X-rays by one O's 1s electron, in the dipole approximation, as the mean of three polarisations. The cell is made self-consistent, without spin, with a whole 1s electron or half of one taken from that O and from the cell, in the meta-GGA r²SCAN or LAK. With that density held, the empty levels are found at four special k-points. A line's energy is its level, plus the cost in total energy of the whole hole in the same functional, plus one constant for each method, which puts crystalline ZnO's highest peak at 537.6 eV, the median of seven published spectra, which span 1.1 eV. Lines are Gaussians, 1 eV wide at half height, and there are no vibrations or excitations of a second electron. Everything is for 528 to 548 eV. The edge is where the cross-section first reaches 0.25 Mb, the mean energy is weighted by it, and a peak is a maximum that stands out by 3% of the highest. An initial-state shift is the depth of r²SCAN's 1s level with no hole, less the mean in the perfect cell. For that, the levels of the half of the atoms that lie furthest from the defect are aligned with the perfect cell's. The O is the hydroxyl's, or at a vacancy the one within 4 Å whose level the vacancy changes most, up or down. It's compared with the O at the same site of the perfect film. A film's spectrum would be the mean over all its O. The initial-state shifts aren't corrected for the charged defect's periodic images or background. In, Ga and Zn count as bonded to O within 2.65, 2.35 and 2.5 Å, and to H within 2.45, 2.2 and 2.25, and H to O within 1.3.", "film's_making": "The film is modelled by 8 cubic, periodic and stoichiometric cells of 168 atoms, with no surface and no hydrogen of their own. A learned potential cooled each from a melt, at 10 K/ps from 1,900 to 700 K, in a swollen box that it then released, which left it less dense, with wider voids. r²SCAN relaxed the cells to zero pressure, though a cube keeps a shear stress of about 1 GPa, and aged them: it put a vacancy (neutral, and +2) or a proton at each O, or a hydride beside each metal atom, relaxed, undid that and relaxed again, and kept any form that was over 0.04 eV lower with no O–O or metal–metal bond. A wider search can still find lower ones. A sputtered or ALD film isn't made so, and its structure may differ.", "known_errors": "At three sites in r²SCAN with a whole hole, a 3×3×3 mesh in place of the four k-points changed the cross-section by 1% on average, and moved the edge and peaks by at most 0.1 eV, though a faint peak can come or go. No larger cell was tried, and no second code has repeated a spectrum.", "lab_check": "Six measured peaks of crystalline β-Ga₂O₃, In₂O₃ and Mg(OH)₂ were compared with our nearest ones. On the scale that we had fixed beforehand, from the highest peaks of ZnO and MgO, r²SCAN's with a whole hole were 1.0 eV off on average, or 30% of the peaks' spacing, which misses our bar of 15%. That matched different peaks of MgO, so after seeing the spectra we set the scale here on ZnO alone. On it the miss is 0.5 eV (15%) with a whole hole in either functional, which is no fresh test. Half a hole does as well on the oxides, but gives no separate first peak in the hydroxide. The heights weren't checked, and we found no measured spectrum of a film like these or of a defect.", "series": "O K edges: added H atoms in amorphous InGaZnO₄ of low density (5.24 g/cm³)", "cell": {"name": "cell 5, site 109", "atoms_with_no_defect": "In24 Ga24 Zn24 O96", "side_Å": 13.19, "film's_density_g/cm³": 5.24}, "charge": "+1", "hydrogen_is": "a hydroxyl", "atoms_within_4_Å_of_the_defect_or_described_below,_by_their_numbers_in_this_cell,_xyz_in_Å": "H 168: 0.00 0.00 0.00; O 148: -0.38 0.90 -0.05; Ga 26: -1.45 0.77 -1.66; O 154: -0.44 -0.83 2.20; O 114: -1.16 -1.04 -1.92; O 109: 1.80 -0.17 -1.69; Zn 62: 1.18 2.27 0.35; In 4: -1.08 1.17 2.06; Zn 67: 0.58 -1.38 -2.77; Zn 70: -2.20 -1.60 2.02; O 94: -2.98 0.20 1.62; O 107: 0.03 3.02 1.74; O 133: 1.40 2.86 -1.44; O 93: -0.72 1.74 -3.01; Ga 27: 2.29 1.48 -2.28; O 80: 2.87 1.93 1.19; O 91: -3.18 1.21 -1.41; Ga 33: 3.37 -1.17 -1.54; O 87: 2.80 -2.72 -0.78", "O": "atom 148", "is": "a hydroxyl's O", "neighbours_(and_how_many_O_each_metal_has)": "Ga at 1.94 Å (4 O), Zn at 2.11 Å (4 O), In at 2.24 Å (6 O); H at 0.974 Å", "from_the_defect_Å": 0.97, "in_the_perfect_film": "Ga at 1.81 Å (4 O), Zn at 1.93 Å (4 O), In at 2.04 Å (5 O)", "moved_from_there_Å": 0.39, "initial-state_shift_in_r²SCAN_eV": 1.4, "of_which_the_change_from_the_perfect_film_eV": 2.13, "absorption_in_the_perfect_film": {"cross-section_in_Mb_at_every_0.5_eV_from_528_eV": {"r²SCAN, whole hole": "0.00 0.00 0.00 0.00 0.01 0.03 0.07 0.13 0.20 0.30 0.46 0.72 0.97 1.00 0.81 0.71 0.76 0.75 0.78 0.85 0.76 0.60 0.57 0.63 0.70 0.74 0.71 0.60 0.51 0.45 0.41 0.38 0.37 0.35 0.33 0.32 0.33 0.34 0.32 0.29 0.29", "r²SCAN, half a hole": "0.00 0.00 0.00 0.01 0.03 0.06 0.09 0.14 0.19 0.28 0.43 0.63 0.84 0.87 0.75 0.78 0.82 0.82 0.95 1.00 0.82 0.71 0.75 0.80 0.87 0.93 0.89 0.78 0.67 0.60 0.56 0.52 0.47 0.43 0.41 0.40 0.41 0.39 0.34 0.33 0.34", "LAK, whole hole": "0.00 0.00 0.00 0.00 0.01 0.04 0.08 0.14 0.22 0.33 0.53 0.80 0.98 0.92 0.76 0.73 0.77 0.71 0.72 0.79 0.70 0.56 0.55 0.62 0.70 0.71 0.65 0.57 0.50 0.43 0.37 0.35 0.34 0.33 0.32 0.33 0.34 0.33 0.30 0.28 0.30"}, "peaks_in_eV_(and_Mb)": {"r²SCAN, whole hole": "534.3 (1.02), 537.5 (0.85), 540.6 (0.75)", "r²SCAN, half a hole": "534.3 (0.89), 537.3 (1.01), 540.6 (0.93)", "LAK, whole hole": "534.1 (0.98), 535.9 (0.77), 537.5 (0.79), 540.3 (0.71)"}, "edge_eV": {"r²SCAN, whole hole": 532.25, "r²SCAN, half a hole": 532.38, "LAK, whole hole": 532.17}, "mean_energy_eV": {"r²SCAN, whole hole": 538.76, "r²SCAN, half a hole": 539.15, "LAK, whole hole": 538.65}}, "absorption_with_the_defect": {"cross-section_in_Mb_at_every_0.5_eV_from_528_eV": {"r²SCAN, whole hole": "0.00 0.00 0.00 0.00 0.00 0.00 0.00 0.00 0.00 0.00 0.02 0.06 0.14 0.27 0.49 0.95 1.73 2.07 1.69 1.20 0.94 0.82 0.71 0.69 0.74 0.70 0.60 0.58 0.62 0.67 0.64 0.52 0.42 0.34 0.29 0.30 0.36 0.40 0.39 0.36 0.35", "r²SCAN, half a hole": "0.00 0.00 0.00 0.00 0.00 0.00 0.00 0.00 0.00 0.01 0.04 0.08 0.13 0.19 0.29 0.51 0.83 1.10 1.14 1.23 1.46 1.44 1.22 1.08 0.98 0.86 0.80 0.83 0.91 0.96 0.87 0.71 0.56 0.42 0.37 0.41 0.46 0.47 0.45 0.45 0.46", "LAK, whole hole": "0.00 0.00 0.00 0.00 0.00 0.00 0.00 0.00 0.00 0.01 0.03 0.08 0.17 0.33 0.62 1.22 1.87 1.82 1.37 1.00 0.86 0.78 0.67 0.65 0.71 0.69 0.61 0.57 0.62 0.67 0.62 0.51 0.43 0.35 0.30 0.32 0.36 0.38 0.37 0.34 0.34"}, "peaks_in_eV_(and_Mb)": {"r²SCAN, whole hole": "536.4 (2.08), 542.6 (0.67)", "r²SCAN, half a hole": "538.2 (1.50), 542.4 (0.96)", "LAK, whole hole": "536.2 (1.95), 540.1 (0.71), 542.5 (0.67)"}, "edge_eV": {"r²SCAN, whole hole": 534.43, "r²SCAN, half a hole": 534.84, "LAK, whole hole": 534.27}, "mean_energy_eV": {"r²SCAN, whole hole": 539.52, "r²SCAN, half a hole": 540.34, "LAK, whole hole": 539.47}}, "change_from_the_perfect_film_eV": {"edge": {"r²SCAN, whole hole": 2.18, "r²SCAN, half a hole": 2.47, "LAK, whole hole": 2.1}, "mean energy": {"r²SCAN, whole hole": 0.76, "r²SCAN, half a hole": 1.19, "LAK, whole hole": 0.82}}, "run_times": ["r²SCAN ground state, with core levels and field gradients, in VASP, 2 runs (168 to 169 atoms): 719 to 764 s each on 16 vCPUs (AMD EPYC, Intel Xeon).", "r²SCAN single point with a core hole, and its absorption at that density, in VASP, 2 runs (168 to 169 atoms): 2,485 to 3,030 s each on 16 vCPUs (AMD EPYC, Intel Xeon).", "r²SCAN single point with half a core hole, and its absorption at that density, in VASP, 2 runs (168 to 169 atoms): 2,985 to 3,070 s each on 16 vCPUs (AMD EPYC).", "LAK single point with a core hole, and its absorption at that density, in VASP, 2 runs (168 to 169 atoms): 1,682 to 2,018 s each on 16 vCPUs (AMD EPYC, Intel Xeon).", "LAK ground state, with core levels and field gradients, in VASP, 2 runs (168 to 169 atoms): 548 to 965 s each on 16 vCPUs (AMD EPYC, Intel Xeon)."]}